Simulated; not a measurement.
{"step": "WF4* → WF3* + F*", "face": "W(110)", "about": "Part of a network of reactions for the thermal atomic layer deposition of W on itself. The slab was cut from the crystal at rev-vdW-DF2's lattice (a = 3.172 Å), and is 6.7 Å thick, with its lowest 50% of atoms held. In rev-vdW-DF2's tests of this slab with Cl, CO and an adatom, a finer k-mesh than the energies' moved an energy of adsorption by up to 0.04 eV (2.1%), a wider cell (where the site was the same) by 0.010 eV (0.5%), and more held layers by 0.02 eV (0.8%), where the percentages are of those energies' mean size.", "method": "Plane-wave PAW DFT in our DFT code. rev-vdW-DF2 made the structures and vibrations, from starts that learned potentials proposed, and r²SCAN+rVV10, optB88-vdW and RPBE are single points on those structures. optB88-vdW is close kin to rev-vdW-DF2, so their agreement shows little, and RPBE has no dispersion, so it binds large fragments too weakly. A star marks what is adsorbed. Each fragment is alone in its cell on a clean face, where a film that grows is crowded and rough. Energies are electronic, with no zero-point energy unless they say so. The slab is W64, with its lowest 32 atoms held, in a cell of 1.14 nm² by 25 Å, with a dipole correction. Its k-mesh is 3×3 for structures and 3×3 for energies, which are extrapolated from a Gaussian smearing of 0.2 eV. Each energy had a search for lower electronic states. rev-vdW-DF2's also tested for a magnet, and the other methods have spin only where it found one. Wavenumbers are with the slab held still, so by the reduced mass the stretch of a bond to one of its atoms is too low, by up to about half where that atom is much the lighter. Reactants and products are each at their lowest found, and apart, from runs that aren't among those timed here. Free molecules and solids were relaxed in rev-vdW-DF2 too, in cells and meshes of their own, and each method has one cutoff for them and the slab. Atoms count as bonded within 1.22 times the sum of their covalent radii plus 0.1 Å, and hollows of different stacking aren't told apart.", "search": "The learned potential PET-MAD began 18 scans and 40 guesses with the bonds half made, and refined the lowest, which it also tried at 24 other places. Another learned potential climbed from 32 copies of the lowest tops. DFT tried 3 of the lowest paths, and a lower one may exist. Moves between sites and conformers are taken to be faster than the step. One calculator jumped between all these structures, which is the likely cause of any warning on its trajectory's energy.", "known_errors": ["Against 15 barriers of small molecules on Ru, Rh, Ir and NiAl, derived from measurements (three are those of functionals that match molecular beams, one of them RPBE), the mean absolute error was 0.41 eV (46% of the mean size) in rev-vdW-DF2, 0.50 (55%) in r²SCAN+rVV10, 0.35 (39%) in optB88-vdW and 0.16 (18%) in RPBE. On average rev-vdW-DF2 put the 7 from the gas 0.56 eV (77%) too low, the 5 splittings on the surface 0.29 eV (31%) too low and the 3 recombinations 0.28 eV (22%) too high. In rev-vdW-DF2, 29 differences between them of over 0.2 eV (0.87 on average) were 58% off, and 86% had the right sign. So rev-vdW-DF2 missed our pass mark (0.2 eV and 25%, with differences under 50% off and 85% right in sign). RPBE met it. Trends between faces are barely tested. No measured case had a halogen, a precursor or a large ligand, or was on Mo or a silicide.", "In all 26 whole reactions that were checked against tabulated enthalpies (of metal halides, carbonyls and RuO₄), all four methods put the way from the gaseous precursor to the film too far uphill, by a mean 1.6 to 1.9 eV a molecule (47% to 57% of the mean size). Their spread doesn't show this error, and how it's shared among the steps is unknown.", "A random 162 steps were searched again on PET-MAD alone, about three times as hard and from another seed. In rev-vdW-DF2 its top was over 0.1 eV lower (about 14% of a typical barrier) in 24, and that much higher in 11. Only 10 of the lower ones were converged saddles that lead to the products, and those were at most 0.5 eV lower.", "As a test of the program alone, VASP made r²SCAN+rVV10 single points on the same structures for 1099 steps of smaller fragments without spin. Its barriers differed from our DFT code's by a mean 0.004 eV (0.6% of their mean size), and by at most 0.03."], "outcome": "The top is a saddle that was converged on DFT's forces, with a negative curvature along its mode. DFT relaxations from its two sides gave the structures before and after it. Those could stop at 0.05 eV/Å, so either may be a shelf and no true minimum.", "top_above_the_reactants_eV": {"rev-vdW-DF2": 0.67, "r²SCAN+rVV10": 0.74, "optB88-vdW": 0.67, "RPBE": 0.73, "range": "0.07 eV, 10% of their mean size (0.07 eV without RPBE)"}, "top_above_the_free_molecule_eV": {"rev-vdW-DF2": -3.67, "r²SCAN+rVV10": -4.11, "optB88-vdW": -3.66, "RPBE": -2.48, "range": "1.63 eV, 47% of their mean size (0.45 eV without RPBE)", "signs": "agree"}, "reaction_energy_eV": {"rev-vdW-DF2": -0.26, "r²SCAN+rVV10": -0.26, "optB88-vdW": -0.24, "RPBE": -0.27, "range": "0.03 eV, 12% of their mean size (0.02 eV without RPBE)", "signs": "agree"}, "rates": {"about": "By transition-state theory, at kT/h over the highest in free energy of the top and the two sides, with no tunnelling, diffusion or count of equivalent paths. Where two fragments meet, a constant is per site, and is to be multiplied by both coverages. The adsorbate's atoms vibrate harmonically on a rigid slab, with imaginary modes and those under 50 cm⁻¹ raised to that, which understates the entropy of what is loosely bound.", "°C": [200, 300, 400], "forward": {"rev-vdW-DF2_zero_point_change_to_the_top_eV": -0.02, "rev-vdW-DF2_prefactor_over_the_top_at_300_°C_per_s": "5.8e+12", "log10_rate_constant_per_s": {"rev-vdW-DF2": [5.8, 7.1, 7.9], "r²SCAN+rVV10": [5.1, 6.5, 7.4], "optB88-vdW": [5.8, 7.1, 7.9], "RPBE": [5.3, 6.6, 7.5], "range": [0.7, 0.6, 0.5], "range_without_RPBE": [0.7, 0.6, 0.5]}}, "backward": {"rev-vdW-DF2_zero_point_change_to_the_top_eV": -0.02, "rev-vdW-DF2_prefactor_over_the_top_at_300_°C_per_s": "4.8e+12", "log10_rate_constant_per_s": {"rev-vdW-DF2": [2.9, 4.7, 5.9], "r²SCAN+rVV10": [2.2, 4.0, 5.3], "optB88-vdW": [3.1, 4.8, 6.0], "RPBE": [2.2, 4.1, 5.4], "range": [0.9, 0.8, 0.7], "range_without_RPBE": [0.9, 0.8, 0.7]}}, "from_the_gas": {"about": "Of an ideal gas that is trapped at every collision, and then either leaves or takes this step, on 15 sites a nm².", "collisions_per_site_and_s_at_10_Pa": [5000.0, 4600.0, 4200.0], "log10_chance_per_collision": {"rev-vdW-DF2": [0.0, 0.0, 0.0], "r²SCAN+rVV10": [0.0, 0.0, 0.0], "optB88-vdW": [0.0, 0.0, 0.0], "RPBE": [0.0, 0.0, 0.0], "range": [0.0, 0.0, 0.0], "range_without_RPBE": [0.0, 0.0, 0.0]}}}, "in_rev-vdW-DF2": {"apart": {"WF4*": "W to 4 W; F to 1 W (×3)", "WF3*": "W to 4 W; F to 1 W (×2)", "F*": "F to 2 W"}, "along_the_path": {"before": {"eV_against_the_top_on_the_structures_mesh": -0.68, "parting_W1–F4_Å": 2.01, "bonded": "W to 4 W; F to 1 W (×3)"}, "top": {"eV_against_the_top_on_the_structures_mesh": 0.0, "parting_W1–F4_Å": 2.48, "bonded": "W to 4 W; F to 1 W (×2); F to 2 W"}, "after": {"eV_against_the_top_on_the_structures_mesh": -0.86, "parting_W1–F4_Å": 4.26, "bonded": "W to 4 W; F to 1 W (×2); F to 2 W"}}, "at_the_top": {"bonds_to_the_slab_Å": {"W1–W(s)": [2.53, 2.73, 2.94, 2.96], "F2–W(s)": [2.22], "F3–W(s)": [2.15], "F4–W(s)": [2.14, 2.44]}, "own_bonds_Å": {"W1–F2": 1.99, "W1–F3": 2.05, "W1–F4": 2.48, "W1–F5": 1.89}, "bader_charge_e": -1.33, "bader_charges_e": {"W1": 1.36, "F2": -0.68, "F3": -0.69, "F4": -0.72, "F5": -0.61}, "work_function_eV": {"clean": 5.02, "with_it": 5.36}, "d_band_centre_of_the_bonded_atoms_when_clean_eV": 0.0, "largest_move_of_a_slab_atom_Å": 0.16, "wavenumbers_cm-1": "225i 69 76 81 124 151 158 181 245 266 318 370 444 486 604", "structure_Å": "W1 0.00 0.00 2.04; F2 1.66 -1.07 2.28; F3 -1.56 1.31 2.29; F4 2.04 1.40 1.83; F5 -0.90 -0.84 3.48; W(s) -0.90 -1.20 0.01; W(s) -1.75 1.42 0.15; W(s) 1.85 -1.21 0.07; W(s) 0.96 1.52 -0.01; W(s) 3.71 1.40 0.06"}}, "notes": ["No barrier was sought between the gas and its adsorbed state."], "run_times": ["a search for a fragment's poses with the learned potential PET-MAD (69 atoms): 351 s on 16 vCPUs (AMD EPYC).", "a search for a step's saddles with the learned potential PET-MAD (69 atoms): 1,318 s on 16 vCPUs (Intel Xeon).", "rev-vdW-DF2 search for a saddle and its ends in our DFT code, with the learned potential PET-MAD choosing the steps, 2 runs (69 atoms): 1,421 to 1,442 s each on 16 vCPUs (AMD EPYC, Intel Xeon).", "rev-vdW-DF2 relaxation of a slab in our DFT code (64 atoms): 78 s on 16 vCPUs (Intel Xeon).", "rev-vdW-DF2 single point on a slab in our DFT code, with a search for lower electronic states, 3 runs (64 to 69 atoms): 122 to 346 s each on 16 vCPUs (AMD EPYC, Intel Xeon).", "r²SCAN+rVV10 single point on a slab in our DFT code, with a search for lower electronic states, 2 runs (64 to 69 atoms): 151 to 316 s each on 16 vCPUs (AMD EPYC, Intel Xeon).", "optB88-vdW single point on a slab in our DFT code, with a search for lower electronic states, 2 runs (64 to 69 atoms): 45 to 53 s each on 16 vCPUs (AMD EPYC).", "RPBE single point on a slab in our DFT code, with a search for lower electronic states, 2 runs (64 to 69 atoms): 29 to 74 s each on 16 vCPUs (AMD EPYC, Intel Xeon).", "searches for saddles and their ends with a learned potential, and not DFT (69 atoms): 7 s on one shared H100.", "rev-vdW-DF2 force constants of an adsorbate by finite differences in our DFT code (69 atoms): 704 s on 16 vCPUs (AMD EPYC)."]}